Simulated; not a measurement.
{"formula": "BaHo2S4", "space_group": "Pnma", "property": "effective masses", "method": {"name": "r²SCAN+rVV10 without spin–orbit coupling or phonons, as the bare bands' conductivity masses, averaged over each edge's carriers at 300 K", "program": "Our DFT code and BoltzTraP2 26.3.1", "known_error": "We have no test with 4f electrons in the core, and in our tests against HSE06 with spin–orbit coupling, r²SCAN's mean masses were 8% off for the electrons of 12 semiconductors and 13% off for the holes of nine, which were mostly too light."}, "notes": ["A carrier's mass is the harmonic mean over directions.", "The distance to the next band is the least at one k-point, among the states within 0.1 eV of the edge.", "Real 4f levels, which are left out, can lie within the gap, and then take the place of a band edge.", "The remaining notes are on the crystal's structure and ground state.", "Ho is calculated as trivalent, with its 4f electrons held in the core, so their moment and levels are left out. Its PAW file is pslibrary's, regenerated with an added f projector that was set by agreement with VASP.", "The gap in r²SCAN+rVV10 is usually too narrow, but the 4f levels that are left out, above all Pr's and Tb's, can really lie inside a wide gap, and make the real one narrower still."], "values": {"electron_mass_mₑ": 0.5, "electron_masses_by_direction_mₑ": {"along b": 0.29, "along c": 0.61, "along a": 1.0}, "electron_density_of_states_mass_mₑ": 0.55, "effective_density_of_conduction_states_at_300_K_per_cm3": 1e+19, "conduction_bottom_at": "Γ", "distance_to_the_next_conduction_band_eV": 0.31, "hole_mass_mₑ": 0.98, "hole_masses_by_direction_mₑ": {"along a": 0.49, "along c": 1.7, "along b": 2.4}, "hole_density_of_states_mass_mₑ": 1.4, "effective_density_of_valence_states_at_300_K_per_cm3": 4e+19, "valence_top_at": "Γ", "distance_to_the_next_valence_band_eV": 0.01}, "structure": {"cell": {"a": 12.178, "b": 4.003, "c": 14.414}, "sites": [["Ba", "4c", 0.2423, 0.25, 0.1622], ["Ho", "4c", 0.0673, 0.25, 0.3918], ["Ho", "4c", 0.0787, 0.25, 0.8985], ["S", "4c", 0.0815, 0.25, 0.5771], ["S", "4c", 0.2925, 0.25, 0.8378], ["S", "4c", 0.3756, 0.25, 0.5232], ["S", "4c", 0.4778, 0.25, 0.2829]], "relaxed_in": "r²SCAN+rVV10", "starting_structure": "a calculated one from the Materials Project"}, "ground_state": {"method": "r²SCAN+rVV10", "program": "our DFT code", "energy_above_hull_meV_per_atom": 0, "magnetic_order_without_4f_moments": "none"}, "run_times": {"this_property": ["Our DFT code, r²SCAN+rVV10 single point with band energies, 6 runs (28 atoms, 12 k-points): from 19 s (bands at 24 k-points) to 1.9 min (bands at 320 k-points) on 16 vCPUs (AMD EPYC), summing to 6.8 min.", "BoltzTraP2, band interpolation and Boltzmann transport (28 atoms, 9 bands, 492 irreducible k-points): 8 s on 4 vCPUs (Intel Xeon).", "Together these used 1.8 vCPU-hours."]}}